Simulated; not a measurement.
{"formula": "CdSnBrCl3", "space_group": "Cmcm", "property": "relaxed structure and formation energy", "method": {"name": "r²SCAN+rVV10", "program": "dft", "known_error": "On layered crystals in our tests, it missed measured formation enthalpies by 0.08 eV per atom and volumes by 1.9% on average. Its competing phases and elements may have used any of our builds. Put on one zero, their energies agreed within 0.13 meV per atom in nine of ten, but about one magnetic run in fifty ended in another state."}, "notes": ["A learned potential took the relaxation's first steps, and DFT finished it. No distortion of lower symmetry was looked for, except any that an order of spins or orbitals brings, so the crystal may be unstable against one.", "The values with spin–orbit coupling rest on a further run, with no atom moved. All the others leave it out.", "The hull is built from a list of measured and predicted phases of these elements, in the same method. Most of those were relaxed by a learned potential and then loosely by DFT, which in a few left the potential's cell as it was.", "A label such as Cl1 counts that element's sites, in the structure's order.", "Our list of phases has no other structure of this formula, so none was compared.", "The gap of a halide in r²SCAN+rVV10 is typically 25 to 35% too narrow, by our tests."], "caution": "Some of these results are doubtful; see the notes after them.", "structure": {"cell": {"a": 4.064, "b": 13.92, "c": 11.875}, "sites": [["Cd", "4c", 0, 0.3346, 0.25], ["Sn", "4a", 0, 0, 0], ["Br", "4c", 0, 0.711, 0.25], ["Cl", "4c", 0, 0.9795, 0.25], ["Cl", "8f", 0, 0.3627, 0.033]], "relaxed_in": "r²SCAN+rVV10", "before_relaxation": {"source": "a calculated one from the Alexandria database", "space_group": "Cmcm", "cell": {"a": 4.187, "b": 17.569, "c": 11.365}, "sites": [["Cd", "4c", 0, 0.3559, 0.25], ["Sn", "4a", 0, 0, 0], ["Br", "4c", 0, 0.7619, 0.25], ["Cl", "4c", 0, 0.9808, 0.25], ["Cl", "8f", 0, 0.3893, 0.0213]]}}, "values": {"formation_energy_eV_per_atom": -1.143, "energy_above_hull_meV_per_atom": 90, "cohesive_energy_eV_per_atom": 2.85, "band_gap_eV": 2.66, "gap_is_direct": false, "least_direct_gap_eV": 2.71, "density_g_per_cm3": 4.13, "volume_Å3_per_atom": 27.99, "magnetic_order": "none", "formation_energy_with_spin_orbit_eV_per_atom": -1.136, "band_gap_with_spin_orbit_eV": 2.62, "least_direct_gap_with_spin_orbit_eV": 2.65, "dimensions_of_bonding": 2, "is_polar": false, "nearest_neighbours_Å": {"Cd–Cl": 2.61, "Cd–Br": 2.66, "Sn–Cl": 2.82}, "neighbours": {"Cd": "4 Cl (2 at 2.61 and 2 at 2.86 Å) and 2 Br at 2.66 Å [CdCl₄Br₂ octahedron, angles 84 to 99°]", "Sn": "6 Cl (4 at 2.82 and 2 at 2.98 Å) [SnCl₆ octahedron, angles 78 to 102°]", "Br": "2 Cd at 2.66 Å (99° apart)", "Cl1": "2 Cd at 2.86 Å and 2 Sn at 2.98 Å", "Cl2": "1 Cd at 2.61 Å and 2 Sn at 2.82 Å"}, "lowest_mixture_of_other_formulas": [{"formula": "CdCl2", "space_group": "R-3m", "share_of_atoms": 0.5, "formation_energy_eV_per_atom": -1.429, "structure_is_from": "the Materials Project"}, {"formula": "SnBrCl", "space_group": "Pnma", "share_of_atoms": 0.5, "formation_energy_eV_per_atom": -1.038, "structure_is_from": "OQMD"}], "energy_above_that_mixture_meV_per_atom": 90}, "notes_on_the_results": {"notes": ["The crystal's relaxation moved far from the starting structure.", "Through its 2 Br and 4 Cl, Cd shares edges with 2 Cd and 4 Sn. Through its 6 Cl, Sn shares edges with 4 Cd and 2 Sn, and corners with 2 Sn (Sn–Cl–Sn 169°).", "The strongest bonds, judged by their lengths, form layers, and the shortest contact between those is Br–Cl at 3.51 Å.", "The formation energy is relative to hcp Cd, grey Sn, solid Br₂ and Cl₂ molecules.", "No moments survive from a start with parallel spins.", "The band gap is indirect, from the zone-boundary point k = (0, 1, 0) to a point near k = (0.4, 0, 0). The least direct gap lies at a point near k = (0.35, 0, 0). Here k is in the reciprocal axes of the conventional cell."]}, "run_times": {"relaxation_and_ground_state": ["The learned potential PET-MAD, first guess at the structure, which DFT may not use (12 atoms): 11 s on 4 vCPUs (AMD EPYC).", "r²SCAN+rVV10 single point, 2 runs (12 atoms, 24 k-points): 6 s and 9 s (spin-polarised) on 4 vCPUs (AMD EPYC).", "r²SCAN+rVV10 relaxation (12 atoms, 24 k-points, 11 steps): 19 s on 4 vCPUs (AMD EPYC).", "r²SCAN+rVV10 relaxation, 2 runs (12 atoms): 3 s (40 k-points, 2 steps) and 6 s (108 k-points, 3 steps) on 16 vCPUs (AMD EPYC).", "r²SCAN+rVV10 single point with band energies (12 atoms, 40 k-points, bands at 58 k-points): 9 s on 16 vCPUs (Intel Xeon).", "r²SCAN+rVV10 single point with band energies, 2 runs (12 atoms, 40 k-points): 7 s (bands at 18 k-points) and 7 s (bands at 19 k-points) on 4 vCPUs (AMD EPYC).", "r²SCAN+rVV10+SOC single point with band energies (12 atoms, 24 k-points, bands at 12 k-points): 6 s on 16 vCPUs (AMD EPYC).", "Together these used 10 vCPU-minutes."]}}